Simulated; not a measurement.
{"formula": "Zn2Sn2Sb3P", "space_group": "C2", "property": "a calculation that gave no result", "of": {"calculation": "a switching path"}, "method": {"name": "a switching path, for the crystal as relaxed in r²SCAN+rVV10", "program": "The DFT code for the ground state"}, "notes": ["The remaining notes are on the crystal's structure and ground state.", "The ground state's two gaps alone don't show whether spin–orbit coupling has inverted the bands.", "With spin–orbit coupling a gap in r²SCAN+rVV10 is usually too narrow, unless the bands are inverted, so it needn't be nearer the real one than the gap without."], "caution": "The crystal's structure or ground state is in some doubt; see the notes after the results.", "structure": {"cell": {"a": 13.663, "b": 6.126, "c": 6.108, "beta": 116.38}, "sites": [["Zn", "4c", 0.1148, 0, 0.8399], ["Sn", "4c", 0.1212, 0.4611, 0.3856], ["Sb", "2a", 0, 0.7525, 0], ["Sb", "4c", 0.2494, 0.7282, 0.7824], ["P", "2b", 0, 0.2131, 0.5]], "relaxed_in": "r²SCAN+rVV10", "starting_structure": "a calculated one from the Open Quantum Materials Database"}, "ground_state": {"method": "r²SCAN+rVV10", "program": "dft", "energy_above_hull_meV_per_atom": 21, "magnetic_order": "none"}, "notes_on_the_results": {"notes": ["The polarisation would be the change from a reference, a non-polar structure halfway to the reversed crystal, and each one that DFT was given couldn't be relaxed, or changed too far as it relaxed. The search found only far references, which take a large shear, or a shift of over 1.2 Å for some atom or 0.56 Å as a root mean square. A real crystal may well not switch by so long a route. Of four far references that were found, DFT was given only the nearest two.", "The remaining notes are on the crystal's structure and ground state.", "In r²SCAN+rVV10, a gap as narrow as this crystal's is often half the real one, or less."]}, "run_times": {"this_calculation": ["The learned potential PET-OMat, screening of polarisation-switching paths (8 atoms, 4 paths): 22 s on 4 vCPUs (AMD EPYC).", "r²SCAN+rVV10 relaxation, 6 runs (8 atoms): from 18 s (75 k-points, 22 steps) to 55 s (96 k-points, 29 steps) on 16 vCPUs, summing to 2.9 min.", "r²SCAN+rVV10 single point, 2 runs (8 atoms): 13 s (450 k-points) and 14 s (490 k-points) on 16 vCPUs (AMD EPYC).", "Together these used 55 vCPU-minutes."]}}